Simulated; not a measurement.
{"series": "Exchange of EtCp in Ru(EtCp)(dmpd) with a co-reactant, in the gas", "what_changes": "the co-reactant", "about": "These values are gathered from the members' own records, and the series may have further members that aren't given here. A pair of members is compared in the methods that have both. The methods disagree on it if two put it in opposite orders, each by more than any stated margin, and it's otherwise too close to tell if one is within that margin. Signs are counted likewise. A percentage is null where the mean size is within the margin. Agreement between methods doesn't show that they're right.", "quantities": [{"quantity": "the reaction's enthalpy at 298 K, in kJ/mol", "methods_and_checks": ["Single points, in Gaussian bases, on PBE0-D3(BJ) structures, with shared vibrational and spin–orbit terms. CCSD(T) is in a triple-zeta basis, with MP2's correction to quadruple zeta. A member may never have been made. The check that follows covers only the members that are marked as within it. On 30 measured exchange enthalpies (nearly all the mean, per ligand, of replacing all of a centre's halides, methyls or hydrides with HF or water), ωB97M-V is off by a mean of 5 kJ/mol (11%), and passes the marks that were set beforehand."], "members": [{"member": "H2, which leaves H on the centre and gives H–EtCp", "note": "The reaction energy by ωB97M(2) lies 35 kJ/mol outside the range of ωB97M-V, PBE0-D3(BJ) and r²SCAN-D4. Either side may be wrong, as where one determinant describes a species badly.", "ωB97M-V": 300.2, "PBE0-D3(BJ)": 290.2, "r²SCAN-D4": 286.7, "ωB97M(2)": 335.3, "CCSD(T)": 315.7}, {"member": "HF, which leaves F on the centre and gives H–EtCp", "ωB97M-V": 210.7, "PBE0-D3(BJ)": 205.2, "r²SCAN-D4": 183.5, "ωB97M(2)": 240.6, "CCSD(T)": 228.6}, {"member": "NH3, which leaves NH2 on the centre and gives H–EtCp", "ωB97M-V": 250.4, "PBE0-D3(BJ)": 237.0, "r²SCAN-D4": 224.0, "ωB97M(2)": 274.1, "CCSD(T)": 254.8}, {"member": "H2O, which leaves OH on the centre and gives H–EtCp", "ωB97M-V": 228.6, "PBE0-D3(BJ)": 219.5, "r²SCAN-D4": 200.4, "ωB97M(2)": 253.7, "CCSD(T)": 238.9}], "agreement": {"margin": 4.0, "all methods": {"on_each_member's_sign": {"agree": 4, "disagree": 0}, "on_each_pair's_order": {"agree": 6, "disagree": 0}}, "PBE0-D3(BJ) against ωB97M-V": {"on_each_member's_sign": {"agree": 4, "disagree": 0}, "on_each_pair's_order": {"agree": 6, "disagree": 0}, "mean_difference": -9.5, "mean_absolute_difference_as_percent_of_the_mean_size": 3.8, "mean_absolute_difference_in_changes_between_members_as_percent_of_their_mean_size": 8.5}, "r²SCAN-D4 against ωB97M-V": {"on_each_member's_sign": {"agree": 4, "disagree": 0}, "on_each_pair's_order": {"agree": 6, "disagree": 0}, "mean_difference": -23.8, "mean_absolute_difference_as_percent_of_the_mean_size": 9.6, "mean_absolute_difference_in_changes_between_members_as_percent_of_their_mean_size": 15.5}, "ωB97M(2) against ωB97M-V": {"on_each_member's_sign": {"agree": 4, "disagree": 0}, "on_each_pair's_order": {"agree": 6, "disagree": 0}, "mean_difference": 28.5, "mean_absolute_difference_as_percent_of_the_mean_size": 11.5, "mean_absolute_difference_in_changes_between_members_as_percent_of_their_mean_size": 13.4}, "CCSD(T) against ωB97M-V": {"on_each_member's_sign": {"agree": 4, "disagree": 0}, "on_each_pair's_order": {"agree": 6, "disagree": 0}, "mean_difference": 12.0, "mean_absolute_difference_as_percent_of_the_mean_size": 4.9, "mean_absolute_difference_in_changes_between_members_as_percent_of_their_mean_size": 15.7}}}, {"quantity": "the saddle point's enthalpy over the separate reactants at 298 K, in kJ/mol", "methods_and_checks": ["Single points, in Gaussian bases, on PBE0-D3(BJ) structures, with shared vibrational and spin–orbit terms. CCSD(T) is in a triple-zeta basis, with MP2's correction to quadruple zeta. A member may never have been made. The check that follows covers only the members that are marked as within it. A check on 9 measured activation energies (of β-hydride elimination from alkyls of B, Al and Ga, and of the decay of SiH4, Si2H6 and GeH4) missed its marks, as only 5 gave a saddle in PBE0. With ωB97M-V added for such saddles, 9 of the same cases give one, and ωB97M-V is off by a mean of 10 kJ/mol (6.3%), and most on Si2H6, whose saddle lies under its products. Its changes between like molecules are 83% off, and too few are clear for a verdict. Any complex of the two reactants isn't calculated here. Where a Lewis acid meets a base such as NH3 or H2O, the barrier from their complex can be higher by 100 kJ/mol or more."], "members": [{"member": "H2, which leaves H on the centre and gives H–EtCp", "note": "In enthalpy the saddle lies below the separate products, so parting those takes more than this barrier. Oxidative addition followed by reductive elimination, a common path on a centre with d electrons to spare, wasn't searched. The reaction energy by ωB97M(2) lies 35 kJ/mol outside the range of ωB97M-V, PBE0-D3(BJ) and r²SCAN-D4. Either side may be wrong, as where one determinant describes a species badly.", "ωB97M-V": 202.1, "PBE0-D3(BJ)": 181.2, "r²SCAN-D4": 171.2, "ωB97M(2)": 204.3, "CCSD(T)": 194.3}, {"member": "HF, which leaves F on the centre and gives H–EtCp", "note": "In enthalpy the saddle lies below the separate products, so parting those takes more than this barrier.", "ωB97M-V": 138.0, "PBE0-D3(BJ)": 130.0, "r²SCAN-D4": 98.7, "ωB97M(2)": 148.9, "CCSD(T)": 151.2}, {"member": "NH3, which leaves NH2 on the centre and gives H–EtCp", "note": "In enthalpy the saddle lies below the separate products, so parting those takes more than this barrier.", "ωB97M-V": 200.5, "PBE0-D3(BJ)": 172.0, "r²SCAN-D4": 145.9, "ωB97M(2)": 194.8, "CCSD(T)": 189.2}, {"member": "H2O, which leaves OH on the centre and gives H–EtCp", "note": "In enthalpy the saddle lies below the separate products, so parting those takes more than this barrier.", "ωB97M-V": 182.0, "PBE0-D3(BJ)": 163.2, "r²SCAN-D4": 133.3, "ωB97M(2)": 184.1, "CCSD(T)": 182.8}], "agreement": {"margin": 4.0, "all methods": {"on_each_member's_sign": {"agree": 4, "disagree": 0}, "on_each_pair's_order": {"agree": 5, "disagree": 0, "too_close_to_tell": 1}}, "PBE0-D3(BJ) against ωB97M-V": {"on_each_member's_sign": {"agree": 4, "disagree": 0}, "on_each_pair's_order": {"agree": 5, "disagree": 0, "too_close_to_tell": 1}, "mean_difference": -19.1, "mean_absolute_difference_as_percent_of_the_mean_size": 10.5, "mean_absolute_difference_in_changes_between_members_as_percent_of_their_mean_size": 30.2}, "r²SCAN-D4 against ωB97M-V": {"on_each_member's_sign": {"agree": 4, "disagree": 0}, "on_each_pair's_order": {"agree": 5, "disagree": 0, "too_close_to_tell": 1}, "mean_difference": -43.4, "mean_absolute_difference_as_percent_of_the_mean_size": 24.0, "mean_absolute_difference_in_changes_between_members_as_percent_of_their_mean_size": 38.2}, "ωB97M(2) against ωB97M-V": {"on_each_member's_sign": {"agree": 4, "disagree": 0}, "on_each_pair's_order": {"agree": 5, "disagree": 0, "too_close_to_tell": 1}, "mean_difference": 2.38, "mean_absolute_difference_as_percent_of_the_mean_size": 2.9, "mean_absolute_difference_in_changes_between_members_as_percent_of_their_mean_size": 23.7}, "CCSD(T) against ωB97M-V": {"on_each_member's_sign": {"agree": 4, "disagree": 0}, "on_each_pair's_order": {"agree": 5, "disagree": 0, "too_close_to_tell": 1}, "mean_difference": -1.27, "mean_absolute_difference_as_percent_of_the_mean_size": 4.6, "mean_absolute_difference_in_changes_between_members_as_percent_of_their_mean_size": 38.9}}}]}